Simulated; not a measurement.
{"material": "amorphous SiO₂/largely crystalline HfO₂ with an oxide layer of 75% Tb and 25% Ca", "family": "dipole layers between amorphous silica and largely crystalline hafnia", "design": {"dopant": "Tb", "codopant": "Ca", "share": 25}, "added_cations_1e14_per_cm2": {"Ca": 1.81, "Tb": 5.44}, "method": "Learned potentials made this structure. NEP89 quenched the two films, and PET-MAD relaxed them, and then, with every mass set to 25 u, melted the middle of the stack at 5000 K, held it at 3200 K for 4.5 ps, cooled it to 1400 K in 9 ps and then to 100 K, and relaxed it. r²SCAN in our DFT code at 500 eV (PAW, Γ point, dipole correction) then relaxed it for up to 12 steps, towards 0.12 eV/Å. Atoms tagged 0 stayed where the potentials put them, and those tagged 2 moved as one body. The undoped stacks' and crystalline oxides' values were calculated beforehand in our DFT code, with the same PAW files. A threshold shift is the vacuum step of a blank, which is the same stack with a layer of HfO₂, less this stack's. The learned potential is poor for open 4f shells, so it melted Y in place of Tb, and only the DFT relaxation tells the two apart. There Tb is trivalent, with its 4f electrons held in the core, so their levels are left out of the gap.", "check_against_measurements": "This method missed its check: for six elements, differences between mean shifts were 0.32 V off, where 0.25 was allowed and predicting no change gives 0.44. That supports a large change's direction, and not its size. The other quantities are unchecked. No measured shift was compared for Ca. No measured shift was compared for Tb.", "limits": "There is no silicon channel, gate metal or fixed charge, and the layer was put at the interface by hand. The potentials have no explicit long-range electrostatics. PET-MAD's energies favour large dipoles more than r²SCAN's do, so it probably exaggerates differences between layers. The slab's free faces can set its gap. The melt's height is fixed by an assumed volume for each oxide, which the added thickness mostly repeats.", "note": "This is one small glass. Its step scatters from glass to glass by 0.6 to 1.2 V, depending on the layer, so only the mean of many is a prediction. A state's shares are as our DFT code divides it among the atoms, and another division would give other shares.", "caution": "Some of these results are doubtful; see the notes after them.", "zero_of_the_shifts": "The blank only adds HfO₂ to HfO₂, which should shift nothing, yet its vacuum step lies 0.26 ± 0.05 V from that of the stack with no layer, for an unknown cause. So the zero of these shifts is unsure by about that much, and those from the blank were mostly more negative than the measured ones.", "threshold_shift_of_all_cells_V": {"mean": -0.544, "standard_error": 0.074, "cells": 127, "mean_from_the_stack_with_no_layer": -0.282}, "r2SCAN": {"vacuum_step_hafnia_less_silica_eV": -1.429, "slab_gap_eV": 3.901, "highest_filled_state_shares": {"O": 0.94, "Si": 0.01, "Hf": 0.01, "Tb": 0.04, "Ca": 0.01}, "lowest_empty_state_shares": {"O": 0.39, "Si": 0.0, "Hf": 0.61, "Tb": 0.0, "Ca": 0.0}, "threshold_shift_V": -0.515, "largest_force_left_eV_per_angstrom": 0.113, "dopants": {"Ca": {"effective_coordination_number": 5.41, "oxygen_bond_angstrom": 2.323, "share_of_its_oxygens_on_Si": 0.67, "share_of_its_oxygens_on_Hf": 0.33}, "Tb": {"effective_coordination_number": 5.43, "oxygen_bond_angstrom": 2.287, "share_of_its_oxygens_on_Si": 0.46, "share_of_its_oxygens_on_Hf": 0.54}}, "Si_O_Si_bridges": 42, "oxygens_on_one_Si": 12, "O_O_bonds": 0}, "structure_from_the_learned_potentials": {"cell_angstrom": [10.5, 10.5, 29.0], "elements": "O O O O O Si Si O Si Si Si Si O O O O O O Si O O O Si O Si Si O Si Si O O O O O O Si O O O O Si O O O O Si Si Si O O O Si Si Si O O O O O O O Si O O O Si O O Si Si O O Hf Hf O Hf Hf O Hf O O O O O Hf O O O O Hf O O Hf Hf Hf Hf Hf O Hf O O Hf Hf O O O O O O O O Hf O O Hf O Hf O O O O O Hf O O Hf O O O O O Hf O O O O Hf O Hf O O O Hf O O O Tb Tb Ca Tb O O O Tb O Tb Tb O O O Ca O O", "tags": "1110001010101101001111000100110001011100111010110101001111011100011100002121211222111211111221211111222121112222222222212111111221222111211212221111111111111111111", "positions_angstrom": [[7.212, 0.738, 9.871], [1.392, 7.773, 9.87], [10.094, 8.749, 12.554], [3.056, 2.138, 5.302], [9.836, 2.84, 7.595], [6.588, 8.017, 8.551], [9.587, 7.2, 12.349], [6.633, 6.939, 7.347], [2.854, 8.24, 9.371], [5.746, 5.693, 6.859], [6.529, 3.817, 13.005], [9.728, 3.36, 6.04], [9.234, 9.729, 10.41], [3.642, 1.429, 13.734], [7.892, 8.933, 8.397], [2.166, 0.88, 11.598], [4.562, 0.267, 6.469], [6.863, 2.815, 7.535], [6.68, 6.536, 11.477], [10.106, 0.896, 12.205], [6.744, 2.386, 12.172], [6.564, 7.177, 9.982], [1.737, 2.535, 6.136], [1.404, 1.349, 7.212], [3.181, 6.99, 6.715], [0.834, 6.246, 10.025], [0.522, 5.616, 8.544], [4.098, 9.515, 7.336], [9.249, 10.029, 11.989], [4.914, 9.419, 12.966], [2.936, 9.624, 8.487], [5.341, 8.984, 8.225], [10.031, 4.957, 6.165], [7.838, 10.212, 12.704], [1.696, 6.51, 6.314], [0.752, 1.628, 11.326], [3.836, 8.391, 10.636], [2.972, 7.723, 13.132], [3.284, 7.019, 8.349], [5.412, 4.876, 8.221], [3.548, 1.596, 12.124], [0.475, 1.667, 9.731], [5.088, 4.158, 13.68], [1.871, 3.975, 6.904], [6.858, 4.967, 11.831], [6.883, 3.196, 5.94], [2.052, 4.136, 11.974], [10.412, 2.302, 16.398], [3.531, 8.483, 6.213], [0.74, 3.158, 11.895], [0.426, 2.668, 5.18], [4.173, 8.244, 12.201], [5.512, 3.273, 8.335], [0.095, 1.511, 8.167], [10.02, 6.436, 10.974], [7.614, 3.659, 14.236], [1.891, 5.296, 10.834], [2.141, 4.726, 13.48], [6.562, 4.777, 5.81], [4.786, 0.979, 11.252], [7.921, 7.275, 12.264], [8.389, 10.278, 9.164], [9.449, 0.382, 8.069], [4.343, 6.039, 6.135], [8.344, 2.953, 5.332], [6.185, 1.664, 10.8], [5.703, 2.884, 9.854], [5.314, 6.964, 12.314], [0.892, 5.282, 7.005], [4.426, 1.811, 6.093], [4.299, 2.592, 7.516], [5.72, 2.302, 5.245], [7.434, 1.804, 23.39], [0.572, 2.816, 19.701], [2.182, 0.661, 23.81], [0.241, 8.293, 19.64], [3.934, 1.811, 23.39], [4.843, 7.678, 15.358], [9.06, 0.467, 18.298], [2.179, 5.914, 23.818], [0.431, 3.064, 21.811], [9.182, 8.354, 23.759], [0.912, 6.614, 18.864], [0.572, 4.166, 18.149], [3.934, 2.798, 19.699], [5.686, 0.66, 23.813], [3.672, 0.97, 16.535], [3.542, 3.584, 17.887], [9.351, 3.554, 16.287], [7.578, 3.228, 19.626], [9.217, 1.795, 19.805], [0.429, 5.589, 22.003], [3.929, 7.064, 23.387], [7.236, 3.711, 16.326], [9.182, 9.722, 22.281], [4.95, 6.664, 17.038], [7.368, 8.486, 19.583], [5.094, 1.366, 19.129], [9.573, 5.581, 18.201], [7.744, 4.631, 18.134], [9.179, 5.912, 23.82], [0.431, 1.807, 23.39], [5.683, 9.725, 22.285], [4.174, 9.378, 17.887], [5.681, 5.916, 23.817], [0.035, 9.466, 18.01], [8.942, 7.188, 19.29], [2.226, 4.261, 20.146], [7.434, 0.339, 21.992], [5.681, 3.102, 23.765], [9.182, 3.099, 23.773], [2.181, 9.728, 22.281], [2.178, 8.355, 23.753], [0.431, 8.315, 21.8], [7.432, 7.061, 23.39], [0.431, 0.342, 21.995], [9.181, 4.471, 22.298], [7.441, 3.062, 21.811], [5.678, 8.357, 23.759], [3.153, 5.633, 16.286], [3.932, 8.316, 21.801], [0.375, 1.663, 17.864], [2.339, 5.2, 18.206], [2.174, 9.166, 19.904], [5.804, 2.36, 16.072], [5.642, 0.656, 17.352], [10.008, 6.351, 16.455], [7.436, 8.311, 21.803], [3.93, 5.588, 22.004], [2.199, 1.629, 19.68], [3.935, 0.342, 21.997], [5.682, 4.476, 22.295], [2.183, 3.102, 23.765], [5.68, 9.401, 20.269], [9.268, 4.33, 20.16], [5.713, 3.944, 20.146], [0.43, 7.063, 23.387], [6.024, 5.284, 16.22], [4.085, 8.39, 19.587], [9.18, 0.656, 23.811], [9.127, 9.628, 20.132], [7.433, 5.588, 22.004], [2.179, 4.475, 22.294], [3.933, 3.064, 21.808], [7.331, 9.912, 18.122], [3.333, 3.177, 11.674], [3.784, 9.806, 14.882], [10.424, 8.264, 15.388], [0.099, 4.72, 14.74], [3.851, 5.984, 14.119], [9.413, 1.027, 16.089], [6.006, 10.249, 15.498], [3.667, 6.602, 18.768], [7.778, 0.656, 14.646], [1.822, 9.382, 15.824], [3.602, 2.863, 15.53], [2.12, 10.474, 17.787], [10.08, 6.565, 13.713], [6.041, 7.394, 18.594], [1.221, 2.722, 15.568], [6.721, 8.399, 14.103], [8.571, 9.162, 15.111], [7.484, 2.013, 17.896]]}, "structure_after_r2SCAN": {"cell_angstrom": [10.5, 10.5, 29.0], "elements": "O O O O O Si Si O Si Si Si Si O O O O O O Si O O O Si O Si Si O Si Si O O O O O O Si O O O O Si O O O O Si Si Si O O O Si Si Si O O O O O O O Si O O O Si O O Si Si O O Hf Hf O Hf Hf O Hf O O O O O Hf O O O O Hf O O Hf Hf Hf Hf Hf O Hf O O Hf Hf O O O O O O O O Hf O O Hf O Hf O O O O O Hf O O Hf O O O O O Hf O O O O Hf O Hf O O O Hf O O O Tb Tb Ca Tb O O O Tb O Tb Tb O O O Ca O O", "tags": "1110001010101101001111000100110001011100111010110101001111011100011100002121211222111211111221211111222121112222222222212111111221222111211212221111111111111111111", "positions_angstrom": [[7.271, 0.701, 9.823], [1.439, 7.757, 9.906], [10.245, 8.666, 12.429], [3.056, 2.138, 5.302], [9.836, 2.84, 7.595], [6.588, 8.017, 8.551], [9.714, 7.118, 12.309], [6.633, 6.939, 7.347], [2.88, 8.239, 9.369], [5.746, 5.693, 6.859], [6.706, 3.745, 12.849], [9.728, 3.36, 6.04], [9.36, 9.696, 10.325], [3.828, 1.35, 13.566], [7.892, 8.933, 8.397], [2.229, 0.824, 11.511], [4.562, 0.267, 6.469], [6.863, 2.815, 7.535], [6.815, 6.461, 11.399], [10.202, 0.838, 12.186], [6.844, 2.278, 12.084], [6.653, 7.157, 9.947], [1.737, 2.535, 6.136], [1.404, 1.349, 7.212], [3.181, 6.99, 6.715], [0.917, 6.211, 10.001], [0.522, 5.616, 8.544], [4.098, 9.515, 7.336], [9.391, 9.947, 11.902], [5.208, 9.361, 12.788], [2.936, 9.624, 8.487], [5.341, 8.984, 8.225], [10.031, 4.957, 6.165], [7.965, 10.114, 12.576], [1.696, 6.51, 6.314], [0.825, 1.604, 11.298], [3.936, 8.351, 10.566], [3.19, 7.781, 13.095], [3.284, 7.019, 8.349], [5.412, 4.876, 8.221], [3.634, 1.528, 11.978], [0.485, 1.679, 9.722], [5.274, 4.067, 13.54], [1.871, 3.975, 6.904], [6.998, 4.88, 11.659], [6.883, 3.196, 5.94], [2.189, 4.09, 11.857], [10.758, 2.206, 16.12], [3.531, 8.483, 6.213], [0.861, 3.128, 11.873], [0.426, 2.668, 5.18], [4.372, 8.216, 12.099], [5.512, 3.273, 8.335], [0.095, 1.511, 8.167], [10.11, 6.319, 10.953], [7.854, 3.624, 14.002], [2.014, 5.24, 10.715], [2.362, 4.726, 13.324], [6.562, 4.777, 5.81], [4.84, 0.888, 11.09], [8.049, 7.177, 12.216], [8.431, 10.247, 9.146], [9.449, 0.382, 8.069], [4.343, 6.039, 6.135], [8.344, 2.953, 5.332], [6.239, 1.605, 10.719], [5.748, 2.869, 9.84], [5.439, 6.872, 12.208], [0.892, 5.282, 7.005], [4.426, 1.811, 6.093], [4.299, 2.592, 7.516], [5.72, 2.302, 5.245], [7.786, 1.767, 23.126], [0.906, 2.779, 19.441], [2.534, 0.624, 23.546], [0.576, 8.262, 19.394], [4.286, 1.774, 23.126], [5.124, 7.63, 15.225], [9.389, 0.423, 18.045], [2.53, 5.877, 23.554], [0.783, 3.027, 21.547], [9.534, 8.317, 23.495], [1.242, 6.561, 18.691], [0.888, 4.125, 17.878], [4.3, 2.775, 19.448], [6.038, 0.623, 23.549], [4.007, 0.96, 16.353], [3.919, 3.587, 17.657], [9.665, 3.421, 15.97], [7.905, 3.167, 19.363], [9.559, 1.757, 19.557], [0.781, 5.552, 21.739], [4.281, 7.027, 23.124], [7.567, 3.649, 16.076], [9.534, 9.685, 22.017], [5.269, 6.566, 16.846], [7.699, 8.454, 19.33], [5.528, 1.385, 18.932], [9.889, 5.551, 18.062], [8.095, 4.566, 17.88], [9.531, 5.875, 23.556], [0.783, 1.77, 23.127], [6.035, 9.688, 22.021], [4.53, 9.393, 17.683], [6.033, 5.879, 23.553], [0.335, 9.379, 17.73], [9.277, 7.151, 19.136], [2.562, 4.225, 19.891], [7.786, 0.302, 21.728], [6.033, 3.066, 23.501], [9.534, 3.062, 23.509], [2.533, 9.691, 22.017], [2.53, 8.318, 23.489], [0.782, 8.278, 21.536], [7.784, 7.024, 23.126], [0.782, 0.305, 21.731], [9.533, 4.434, 22.034], [7.793, 3.025, 21.548], [6.03, 8.32, 23.495], [3.416, 5.587, 16.083], [4.284, 8.279, 21.537], [0.694, 1.624, 17.623], [2.645, 5.168, 17.991], [2.508, 9.142, 19.651], [6.166, 2.278, 15.816], [5.957, 0.592, 17.14], [10.31, 6.346, 16.334], [7.788, 8.274, 21.539], [4.282, 5.552, 21.74], [2.556, 1.616, 19.42], [4.287, 0.305, 21.733], [6.033, 4.44, 22.031], [2.535, 3.065, 23.501], [6.027, 9.369, 20.011], [9.612, 4.279, 19.906], [6.066, 3.948, 19.891], [0.782, 7.026, 23.123], [6.329, 5.207, 15.978], [4.423, 8.359, 19.346], [9.532, 0.619, 23.547], [9.467, 9.612, 19.866], [7.785, 5.551, 21.74], [2.53, 4.438, 22.03], [4.285, 3.027, 21.544], [7.671, 9.858, 17.869], [3.434, 3.104, 11.522], [4.06, 9.765, 14.706], [10.683, 8.309, 15.308], [0.478, 4.758, 14.691], [4.082, 5.96, 13.964], [9.818, 0.896, 15.82], [6.288, 10.197, 15.313], [3.981, 6.576, 18.54], [8.034, 0.684, 14.452], [2.12, 9.387, 15.656], [3.939, 2.853, 15.315], [2.446, 10.467, 17.588], [10.245, 6.522, 13.666], [6.373, 7.343, 18.36], [1.581, 2.668, 15.343], [6.98, 8.367, 14.013], [8.818, 9.169, 14.933], [7.855, 1.953, 17.628]]}, "notes_on_the_results": {"known_limit": "Where our DFT code holds a lanthanide's 4f shell in the core, it uses pslibrary's PAW files with an added f projector. That projector was set by agreement with VASP, so a repeat in VASP isn't wholly independent. "}, "run_times": ["melt and quench of 2 cells with the learned potential PET-MAD, 64 runs (163 atoms): 2,043 to 5,479 s each on 4 vCPUs (AMD EPYC, Intel Xeon).", "r²SCAN relaxation in our DFT code, 127 runs (163 atoms): 131 to 1,026 s each on 16 vCPUs (AMD EPYC, Intel Xeon).", "HSE06 single point in our DFT code, 4 runs (163 atoms): 568 to 912 s each on 16 vCPUs (AMD EPYC, Intel Xeon)."]}